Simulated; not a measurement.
{"material": "amorphous SiO₂/largely crystalline HfO₂ with an oxide layer of 50% Po and 50% Y, at 3.6×10¹⁴ cations/cm²", "family": "thinner and thicker dipole layers between amorphous silica and largely crystalline hafnia", "design": {"dopant": "Y", "codopant": "Po", "share": 50, "cations": 4}, "added_cations_1e14_per_cm2": {"Po": 1.81, "Y": 1.81}, "method": "Learned potentials made this structure. NEP89 quenched the two films, and PET-MAD relaxed them, and then, with every mass set to 25 u, melted the middle of the stack at 5000 K, held it at 3200 K for 4.5 ps, cooled it to 1400 K in 9 ps and then to 100 K, and relaxed it. r²SCAN at 500 eV (PAW, Γ point, dipole correction) then relaxed it for up to 12 steps, towards 0.12 eV/Å. Atoms tagged 0 stayed where the potentials put them, and those tagged 2 moved as one body. The undoped stacks' and crystalline oxides' values were calculated beforehand in the DFT code, with the same PAW files. A threshold shift is the vacuum step of a blank, which is the same stack with a layer of HfO₂, less this stack's. The blank's layer has as many cations as this one. What HSE06 adds to the blank is taken from a blank with eight. No cell was tested for whether bonds still join the silica to the hafnia.", "check_against_measurements": "At this dose the method failed its check. With La, Al and Y, mean shifts from the blank were 0.165 V off, where predicting no shift gives 0.166, though the three came out in the measured order. From the stack with no layer, which wasn't the check's zero, they were 0.05 V off. The measured values were interpolated or scaled from other doses, and the other elements and quantities are unchecked at this one. No measured shift was compared for Po. Measured with Y alone, in other stacks: −0.14 V for 0.1 nm of its oxide, and −0.22 V for 0.7 nm (Zheng et al., IEEE Transactions on Electron Devices, 2022).", "limits": "There is no silicon channel, gate metal or fixed charge, and the layer was put at the interface by hand. The potentials have no explicit long-range electrostatics. PET-MAD's energies favour large dipoles more than r²SCAN's do, so it probably exaggerates differences between layers. The slab's free faces can set its gap. The melt's height is fixed by an assumed volume for each oxide, which the added thickness mostly repeats.", "note": "This is one small glass. Its step scatters from glass to glass by 0.6 to 1.2 V, depending on the layer, so only the mean of many is a prediction. A state's shares are as the DFT code divides it among the atoms, and another division would give other shares.", "zero_of_the_shifts": "The blank only adds HfO₂ to HfO₂, which should shift nothing, yet its vacuum step lies 0.21 ± 0.05 V from that of the stack with no layer, for an unknown cause. So the zero of these shifts is unsure by about that much, and those from the blank were mostly more negative than the measured ones.", "threshold_shift_of_all_cells_V": {"mean": -0.517, "standard_error": 0.073, "cells": 127, "mean_from_the_stack_with_no_layer": -0.297}, "r2SCAN": {"vacuum_step_hafnia_less_silica_eV": -1.343, "slab_gap_eV": 2.949, "highest_filled_state_shares": {"O": 0.95, "Si": 0.0, "Hf": 0.05, "Y": 0.0, "Po": 0.0}, "lowest_empty_state_shares": {"O": 0.45, "Si": 0.01, "Hf": 0.07, "Y": 0.0, "Po": 0.46}, "threshold_shift_V": -0.317, "largest_force_left_eV_per_angstrom": 0.111, "dopants": {"Po": {"effective_coordination_number": 3.91, "oxygen_bond_angstrom": 2.101, "share_of_its_oxygens_on_Si": 0.38, "share_of_its_oxygens_on_Hf": 0.62}, "Y": {"effective_coordination_number": 4.68, "oxygen_bond_angstrom": 2.277, "share_of_its_oxygens_on_Si": 0.57, "share_of_its_oxygens_on_Hf": 0.43}}, "Si_O_Si_bridges": 40, "oxygens_on_one_Si": 16, "O_O_bonds": 0}, "structure_from_the_learned_potentials": {"cell_angstrom": [10.5, 10.5, 28.0], "elements": "O Si O O O O Si O O O Si O O O Si O O Si O Si O Si O O O Si O Si Si O Si Si O O O O Si O O O O O Si O O O O O Si Si Si Si O O O O O O O O Si O O Si Si Si O O Si O Si O O Hf O Hf Hf Hf Hf O Hf O Hf Hf O O Hf O Hf O Hf O Hf O O Hf O O O Hf O Hf O O O O O O O O O O Hf O O O O O O O O O O O Hf Hf Hf O Hf O O Hf O O O O Hf O Hf O Hf O O O O O Y O Po Po O O Y O O", "tags": "01010000100110100100010101110100001000111101111011010101101111101001001111221122122112121211222211111221222112212122211112221221111212111222212111111111111", "positions_angstrom": [[2.121, 7.28, 5.231], [6.663, 8.594, 9.923], [10.264, 1.556, 7.966], [5.571, 1.974, 11.483], [2.691, 8.242, 7.72], [8.355, 8.876, 6.785], [4.831, 10.38, 6.114], [0.05, 10.174, 6.005], [8.095, 8.432, 12.805], [6.27, 8.581, 8.353], [0.687, 0.964, 6.742], [10.333, 8.102, 11.82], [1.48, 2.564, 9.87], [10.127, 7.461, 5.602], [0.564, 0.383, 15.094], [0.096, 8.623, 8.018], [5.405, 4.219, 6.381], [6.128, 5.697, 9.962], [1.073, 3.748, 7.571], [0.381, 2.865, 8.725], [3.674, 9.359, 5.536], [1.422, 2.716, 11.493], [3.021, 3.514, 5.708], [6.148, 9.944, 10.66], [0.8, 4.905, 5.247], [6.136, 3.442, 11.879], [7.76, 3.253, 11.384], [5.802, 0.412, 11.93], [0.868, 6.426, 5.815], [5.492, 4.631, 10.993], [1.425, 3.586, 5.995], [3.498, 0.993, 8.337], [4.831, 1.484, 5.64], [4.603, 10.494, 7.707], [1.306, 9.647, 14.408], [6.742, 6.724, 6.624], [9.913, 8.779, 6.555], [4.023, 2.496, 7.939], [3.4, 0.597, 9.895], [1.995, 6.818, 12.357], [8.269, 8.532, 10.159], [9.306, 5.368, 11.731], [6.857, 8.356, 6.867], [6.006, 7.218, 10.533], [4.303, 10.4, 12.366], [9.69, 3.688, 9.496], [7.664, 5.272, 9.688], [1.055, 6.288, 7.433], [1.368, 7.909, 11.349], [8.735, 4.431, 10.584], [1.317, 7.613, 8.323], [10.13, 7.832, 16.563], [0.813, 2.128, 5.592], [9.268, 0.065, 11.536], [2.126, 0.716, 7.485], [2.227, 1.431, 12.075], [1.671, 1.625, 15.143], [6.137, 9.443, 5.871], [9.758, 0.872, 14.258], [1.446, 7.279, 9.874], [3.001, 0.182, 11.412], [2.589, 3.52, 16.84], [0.902, 5.168, 14.06], [5.452, 5.758, 6.994], [8.966, 9.005, 11.559], [3.242, 7.932, 6.203], [4.287, 6.706, 6.387], [2.149, 9.313, 11.389], [4.372, 2.923, 6.396], [5.309, 5.519, 8.601], [2.183, 5.324, 12.998], [3.851, 7.674, 18.364], [0.806, 4.463, 18.922], [8.648, 2.185, 15.801], [2.608, 3.37, 20.748], [4.358, 4.784, 21.234], [6.229, 4.019, 18.174], [6.602, 0.514, 17.829], [4.357, 10.031, 21.247], [6.112, 5.896, 20.954], [5.867, 8.134, 18.68], [9.606, 3.366, 20.752], [0.857, 4.781, 21.234], [5.456, 5.467, 14.573], [2.778, 1.112, 17.903], [2.607, 0.644, 20.951], [9.732, 10.401, 18.459], [4.356, 8.657, 22.719], [2.804, 9.451, 18.328], [7.854, 3.409, 22.707], [2.116, 2.924, 18.809], [7.072, 6.601, 14.39], [9.608, 2.115, 22.336], [2.607, 8.618, 20.764], [4.354, 3.412, 22.705], [0.859, 10.03, 21.247], [7.927, 4.524, 19.192], [6.928, 0.406, 13.087], [7.679, 3.568, 16.881], [0.933, 4.779, 16.023], [0.442, 1.896, 18.931], [7.86, 4.782, 21.237], [0.857, 6.216, 22.765], [7.319, 0.638, 15.947], [4.358, 0.973, 22.764], [6.105, 3.372, 20.75], [6.105, 8.619, 20.764], [2.332, 6.126, 16.409], [4.601, 7.101, 15.687], [0.858, 0.972, 22.766], [0.86, 3.41, 22.705], [7.7, 9.891, 19.148], [2.608, 7.363, 22.343], [3.405, 9.756, 16.304], [7.863, 6.216, 22.768], [9.607, 0.639, 20.956], [6.11, 0.644, 20.954], [10.322, 0.371, 16.565], [8.449, 1.571, 18.209], [5.925, 3.883, 13.395], [1.025, 9.838, 19.151], [9.609, 5.894, 20.95], [9.606, 8.615, 20.763], [4.358, 6.217, 22.763], [4.03, 5.867, 17.416], [7.856, 10.029, 21.249], [6.108, 2.12, 22.335], [10.42, 2.671, 12.022], [9.478, 3.372, 18.567], [4.65, 9.963, 19.057], [8.371, 3.01, 14.107], [2.608, 2.12, 22.333], [4.159, 4.501, 18.962], [2.606, 5.896, 20.949], [6.302, 9.1, 17.031], [5.204, 4.546, 16.334], [8.835, 1.705, 12.633], [7.858, 0.97, 22.769], [9.609, 7.362, 22.343], [0.858, 8.657, 22.719], [6.11, 7.365, 22.345], [5.429, 2.124, 17.842], [7.853, 8.656, 22.721], [9.375, 8.535, 17.77], [3.572, 5.389, 13.778], [2.127, 4.114, 11.931], [9.093, 6.527, 13.52], [9.384, 8.255, 15.167], [3.472, 1.697, 16.103], [2.664, 8.123, 15.207], [10.229, 3.29, 16.619], [1.242, 8.356, 16.781], [7.351, 9.098, 14.826], [6.02, 6.237, 18.144], [10.119, 6.194, 16.442]]}, "structure_after_r2SCAN": {"cell_angstrom": [10.5, 10.5, 28.0], "elements": "O Si O O O O Si O O O Si O O O Si O O Si O Si O Si O O O Si O Si Si O Si Si O O O O Si O O O O O Si O O O O O Si Si Si Si O O O O O O O O Si O O Si Si Si O O Si O Si O O Hf O Hf Hf Hf Hf O Hf O Hf Hf O O Hf O Hf O Hf O Hf O O Hf O O O Hf O Hf O O O O O O O O O O Hf O O O O O O O O O O O Hf Hf Hf O Hf O O Hf O O O O Hf O Hf O Hf O O O O O Y O Po Po O O Y O O", "tags": "01010000100110100100010101110100001000111101111011010101101111101001001111221122122112121211222211111221222112212122211112221221111212111222212111111111111", "positions_angstrom": [[2.121, 7.28, 5.231], [6.684, 8.548, 9.915], [10.264, 1.556, 7.966], [5.582, 1.929, 11.372], [2.691, 8.242, 7.72], [8.355, 8.876, 6.785], [4.831, 10.38, 6.114], [0.05, 10.174, 6.005], [8.182, 8.371, 12.823], [6.27, 8.581, 8.353], [0.687, 0.964, 6.742], [10.391, 8.029, 11.81], [1.495, 2.539, 9.846], [10.127, 7.461, 5.602], [0.711, 0.155, 15.022], [0.096, 8.623, 8.018], [5.405, 4.219, 6.381], [6.133, 5.669, 9.96], [1.073, 3.748, 7.571], [0.381, 2.865, 8.725], [3.674, 9.359, 5.536], [1.462, 2.66, 11.467], [3.021, 3.514, 5.708], [6.187, 9.901, 10.638], [0.8, 4.905, 5.247], [6.174, 3.364, 11.829], [7.798, 3.186, 11.36], [5.849, 0.393, 11.879], [0.868, 6.426, 5.815], [5.527, 4.597, 11.003], [1.425, 3.586, 5.995], [3.498, 0.993, 8.337], [4.831, 1.484, 5.64], [4.603, 10.494, 7.707], [1.432, 9.384, 14.367], [6.742, 6.724, 6.624], [9.913, 8.779, 6.555], [4.023, 2.496, 7.939], [3.412, 0.565, 9.887], [2.054, 6.74, 12.343], [8.287, 8.443, 10.166], [9.36, 5.293, 11.707], [6.857, 8.356, 6.867], [6.008, 7.187, 10.535], [4.36, 10.383, 12.354], [9.686, 3.669, 9.473], [7.67, 5.246, 9.696], [1.055, 6.288, 7.433], [1.431, 7.851, 11.349], [8.741, 4.384, 10.569], [1.317, 7.613, 8.323], [10.284, 7.586, 16.564], [0.813, 2.128, 5.592], [9.337, -0.02, 11.488], [2.126, 0.716, 7.485], [2.243, 1.367, 12.063], [1.859, 1.353, 15.103], [6.137, 9.443, 5.871], [9.926, 0.714, 14.182], [1.475, 7.25, 9.864], [3.045, 0.133, 11.404], [2.767, 3.252, 16.781], [1.042, 5.062, 14.061], [5.452, 5.758, 6.994], [9.019, 8.923, 11.546], [3.242, 7.932, 6.203], [4.287, 6.706, 6.387], [2.222, 9.245, 11.401], [4.372, 2.923, 6.396], [5.309, 5.519, 8.601], [2.285, 5.242, 12.967], [4.081, 7.472, 18.363], [1.013, 4.212, 18.871], [8.845, 1.961, 15.77], [2.811, 3.129, 20.71], [4.562, 4.544, 21.196], [6.438, 3.83, 18.117], [6.778, 0.318, 17.815], [4.561, 9.791, 21.209], [6.316, 5.656, 20.916], [6.119, 7.933, 18.655], [9.81, 3.126, 20.714], [1.061, 4.541, 21.196], [5.575, 5.323, 14.545], [2.991, 0.869, 17.864], [2.811, 0.404, 20.913], [9.926, 10.162, 18.421], [4.56, 8.417, 22.681], [3.016, 9.232, 18.311], [8.057, 3.168, 22.669], [2.315, 2.673, 18.776], [7.199, 6.434, 14.338], [9.812, 1.875, 22.298], [2.81, 8.378, 20.726], [4.558, 3.172, 22.667], [1.062, 9.789, 21.209], [8.13, 4.297, 19.158], [6.995, 0.43, 13.01], [7.9, 3.341, 16.876], [1.102, 4.574, 16.006], [0.641, 1.655, 18.886], [8.063, 4.541, 21.199], [1.061, 5.976, 22.727], [7.481, 0.444, 15.92], [4.562, 0.732, 22.726], [6.308, 3.131, 20.712], [6.309, 8.379, 20.726], [2.508, 5.88, 16.44], [4.741, 6.929, 15.664], [1.062, 0.731, 22.728], [1.064, 3.17, 22.667], [7.866, 9.638, 19.109], [2.812, 7.122, 22.305], [3.559, 9.48, 16.278], [8.067, 5.975, 22.73], [9.811, 0.398, 20.918], [6.313, 0.404, 20.916], [10.462, 0.129, 16.498], [8.636, 1.329, 18.189], [5.995, 3.728, 13.368], [1.22, 9.603, 19.103], [9.813, 5.654, 20.912], [9.81, 8.375, 20.724], [4.561, 5.977, 22.725], [4.23, 5.693, 17.412], [8.06, 9.789, 21.211], [6.312, 1.879, 22.296], [10.459, 2.627, 11.993], [9.672, 3.137, 18.532], [4.873, 9.764, 19.014], [8.5, 2.852, 14.125], [2.812, 1.88, 22.295], [4.36, 4.296, 18.919], [2.81, 5.656, 20.911], [6.483, 8.901, 16.987], [5.387, 4.37, 16.289], [8.907, 1.604, 12.606], [8.062, 0.73, 22.731], [9.813, 7.122, 22.305], [1.062, 8.417, 22.681], [6.313, 7.124, 22.307], [5.616, 1.928, 17.79], [8.057, 8.416, 22.683], [9.548, 8.296, 17.776], [3.688, 5.32, 13.725], [2.206, 4.04, 11.9], [9.209, 6.428, 13.486], [9.519, 8.026, 15.186], [3.624, 1.49, 16.068], [2.791, 7.897, 15.203], [10.432, 3.054, 16.58], [1.39, 8.109, 16.752], [7.483, 8.902, 14.87], [6.252, 6.042, 18.09], [10.279, 5.955, 16.466]]}, "run_times": ["melt and quench of 2 cells with the learned potential PET-MAD, 64 runs (155 atoms): 2,011 to 4,575 s each on 4 vCPUs (AMD EPYC, Intel Xeon).", "r²SCAN relaxation, 128 runs (155 atoms): 317 to 1,698 s each on 16 vCPUs (AMD EPYC, Intel Xeon).", "HSE06 single point, 4 runs (155 atoms): 602 to 861 s each on 16 vCPUs (AMD EPYC)."]}